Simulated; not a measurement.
{"formula": "C24H40FeN2O4", "space_group": "P-1", "property": "effective masses", "method": {"name": "r²SCAN+rVV10 without spin–orbit coupling or phonons, as the bare bands' conductivity masses, averaged over each edge's carriers at 300 K", "program": "The DFT code and BoltzTraP2 26.3.1"}, "notes": ["A carrier's mass is the harmonic mean over directions.", "The distance to the next band is the least at one k-point, among the states within 0.1 eV of the edge.", "A density-of-states mass gives the effective density of states at 300 K, and can lie under the conductivity mass where a band isn't parabolic.", "Values are capped at 50 mₑ. A heavier mass is only rough, and the interpolation's noise can make it far too light.", "Coordinates of k are in the reciprocal axes of the conventional cell.", "The remaining notes are on the crystal's structure and ground state.", "In a crystal of molecules, the gap in r²SCAN+rVV10 was typically 35 to 45% narrower than by G₀W₀ in our tests."], "caution": "Some of these results are doubtful; see the notes after them.", "values": {"electron_mass_mₑ": 34, "electron_masses_by_direction_mₑ": {"along [110]": 14, "normal to the ab plane": "over 50", "at 20° from [1−10]": "over 50"}, "electron_density_of_states_mass_mₑ": 13, "effective_density_of_conduction_states_at_300_K_per_cm3": 1.2e+21, "conduction_bottom_at": "zone-boundary point k = (0.5, 0, 0)", "distance_to_the_next_conduction_band_eV": 0.36, "hole_mass_mₑ": "over 50", "hole_masses_by_direction_mₑ": {"along a": "over 50", "at 6° from the normal to the ab plane": "over 50", "at 4° from the normal to the ac plane": "over 50"}, "hole_density_of_states_mass_mₑ": 24, "effective_density_of_valence_states_at_300_K_per_cm3": 2.9e+21, "valence_top_at": "Γ", "distance_to_the_next_valence_band_eV": 0.05}, "structure": {"cell": {"a": 6.305, "b": 9.295, "c": 10.395, "alpha": 87.74, "beta": 103.1, "gamma": 89.72}, "sites": [["N", "2i", 0.2036, 0.5597, 0.9001], ["H", "2i", 0.0172, 0.4409, 0.7487], ["H", "2i", 0.0858, 0.8329, 0.8016], ["H", "2i", 0.0611, 0.6134, 0.9079], ["H", "2i", 0.1356, 0.597, 0.6955], ["H", "2i", 0.1656, 0.1144, 0.7899], ["H", "2i", 0.1597, 0.7428, 0.1358], ["H", "2i", 0.1683, 0.3074, 0.5778], ["H", "2i", 0.1752, 0.8068, 0.5539], ["H", "2i", 0.2314, 0.4771, 0.9733], ["H", "2i", 0.2974, 0.4637, 0.5356], ["H", "2i", 0.3167, 0.9594, 0.5162], ["H", "2i", 0.3344, 0.6325, 0.9161], ["H", "2i", 0.3273, 0.178, 0.4048], ["H", "2i", 0.3536, 0.8947, 0.6825], ["H", "2i", 0.3829, 0.321, 0.8142], ["H", "2i", 0.3392, 0.6669, 0.3887], ["H", "2i", 0.4694, 0.3309, 0.3721], ["H", "2i", 0.4413, 0.9378, 0.0795], ["H", "2i", 0.4767, 0.8223, 0.3568], ["H", "2i", 0.5058, 0.4789, 0.7698], ["Fe", "1a", 0, 0, 0], ["C", "2i", 0.0231, 0.067, 0.8147], ["C", "2i", 0.0197, 0.0829, 0.1792], ["C", "2i", 0.1487, 0.8578, 0.1459], ["C", "2i", 0.1661, 0.504, 0.7653], ["C", "2i", 0.2203, 0.1009, 0.1376], ["C", "2i", 0.3204, 0.3679, 0.6029], ["C", "2i", 0.2999, 0.9607, 0.1178], ["C", "2i", 0.316, 0.2381, 0.1025], ["C", "2i", 0.331, 0.8622, 0.5806], ["C", "2i", 0.3572, 0.4151, 0.7451], ["C", "2i", 0.4818, 0.2338, 0.437], ["C", "2i", 0.5071, 0.2757, 0.5795], ["O", "2i", 0.2063, 0.3542, 0.0993], ["O", "2i", 0.5005, 0.232, 0.0761]], "relaxed_in": "r²SCAN+rVV10", "starting_structure": "a measured one from the Crystallography Open Database"}, "ground_state": {"method": "r²SCAN+rVV10", "program": "dft", "energy_above_hull_meV_per_atom": 102, "magnetic_order": "none"}, "notes_on_the_results": {"notes": ["Electrons, whose edge lies at the zone-boundary point k = (0.5, 0, 0): 14.0 mₑ along [110], 71 normal to the ab plane and 280 at 20° from [1−10], with a harmonic mean of 33.7. Their density-of-states mass, with all bands and valleys, is 12.9 mₑ. At the edge's own wavevector, the next band lies 0.41 eV higher. Among the states within 0.1 eV of the edge, that vertical distance falls to about 0.36 eV.", "Holes, whose edge lies at Γ: 270 mₑ along a, 10000 at 6° from the normal to the ab plane and 21000 at 4° from the normal to the ac plane, with a harmonic mean of 780. Their density-of-states mass, with all bands and valleys, is 23.7 mₑ. At the edge's own wavevector, the next band lies 0.06 eV lower. Among the states within 0.1 eV of the edge, that vertical distance falls to about 0.05 eV.", "HSE06 puts the valence top at zone-boundary point k = (0, 0.5, 0.5), so the holes' masses may differ from these.", "The remaining notes are on the crystal's structure and ground state.", "Its volume ends 8% smaller than in the measured structure from which it began. The calculation leaves out thermal and zero-point expansion."], "on_the_method": {"known_error": "We have no test on crystals of molecules or on bands as narrow as its electrons' and holes', whose masses depend strongly on the functional, and whose real carriers often hop as small polarons."}}, "run_times": {"this_property": ["r²SCAN+rVV10 single point with band energies, 4 runs (71 atoms, 16 k-points): from 18 s (bands at 47 k-points) to 93 s (bands at 320 k-points) on 16 vCPUs (Intel Xeon), summing to 3.6 min.", "BoltzTraP2, band interpolation and Boltzmann transport (71 atoms, 5 bands, 62 irreducible k-points): 2 s on 4 vCPUs (AMD EPYC).", "Together these used 57 vCPU-minutes."]}}